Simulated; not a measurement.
{"formula": "Rb2CuFeSe4", "space_group": "Fddd", "property": "magnetocrystalline anisotropy and orbital moments", "method": {"name": "r²SCAN with spin–orbit coupling, in the projected form, by second variation, summed by tetrahedra", "program": "dft", "known_error": "On 20 ferromagnetic metals in our tests, given their measured structures and orders, it had the measured easy direction for 16 and the anisotropy constant within a factor of two for 10, but another order can reverse its sign. r²SCAN has no unique form for spins that can tilt. On 60 random magnets with small cells, in the DFT code but with smearing, older PAW data and coarser k-meshes, the spin–orbit part in its multicollinear form, which we trust less, differed from the projected form's by a median of 21%, and had the other sign for 6. In the projected form, second variation came within 10% of self-consistent runs for 56 of the 58 of those that had both."}, "notes": ["The anisotropy is for 0 K, and includes the dipolar energy. We haven't tested the orbital moments against measurements.", "The remaining notes are on the crystal's structure and ground state.", "Without a U, r²SCAN+rVV10 can turn an insulating sulfide or selenide with moments into a metal, as r²SCAN did GaV₄S₈ in our tests, though most such metals had no gap in HSE06 either.", "r²SCAN+rVV10 can give a metal moments that are too large, or that the real one lacks, and can choose the wrong order."], "structure": {"origin_choice": 2, "cell": {"a": 5.694, "b": 13.43, "c": 22.968}, "sites": [["Rb", "16g", 0.125, 0.125, 0.4415], ["Cu", "8a", 0.125, 0.125, 0.125], ["Fe", "8b", 0.125, 0.125, 0.625], ["Se", "32h", 0.1149, 0.2785, 0.9336]], "relaxed_in": "r²SCAN+rVV10", "starting_structure": "a calculated one from the Alexandria database"}, "values": {"anisotropy_constant_MJ_per_m3": 0.86, "anisotropy_energy_meV_per_magnetic_atom": 1.2, "easy_axis": "a", "hard_axis": "c", "direction_is_clear_of_the_k_point_error": true, "spin_magnetisation_T": 0.16, "orbital_moments_μB": {"spins along a": {"Cu": 0.001, "Fe": 0.092, "Se": 0.02}, "spins along b": {"Cu": 0.006, "Fe": 0.07, "Se": 0.013}}}, "ground_state": {"method": "r²SCAN+rVV10", "program": "dft", "energy_above_hull_meV_per_atom": 71, "magnetic_order": "ferromagnetic"}, "notes_on_the_results": {"notes": ["Spin–orbit coupling is added to the collinear state by second variation. In r²SCAN the spin moments within atomic spheres are Cu −0.11, Fe 2.97 μB.", "The easiest direction is a. Spins along b cost 1.18 meV per magnetic atom more, and along c, the hardest, 1.45. The barrier between the first two is K = 0.86 MJ/m³, to within about 0.06 from the k-points and how they are summed.", "In meV per magnetic atom, the energy along b less that along a is made of +1.03 from spin–orbit coupling in second variation with smearing, +0.15 from removing the smearing and +0.00 from the dipolar fields between the atoms (without a sample's shape). Half the change in each element's spin–orbit energy is Rb +0.01, Cu +0.17, Fe +0.09, Se +0.74. That splits what two elements cause together equally between them, and would add up to the first part if second order were exact.", "Orbital moments are means over a site's atoms, projected on orthogonalised (Löwdin) atomic orbitals, in second variation, and positive where parallel to the atom's spin.", "The anisotropy field 2|K|/M would be 13.6 T and the hardness 6.53, but no field, magnetic hardness or energy product is given as a value where μ₀M is under 0.2 T.", "The dipolar part is summed over the spin density of the run without spin–orbit coupling. It leaves out each atom's field on itself, taking an atom to be all the points that lie nearest to it.", "In its projected form, r²SCAN sees the spin density only along the direction that is being tested, so a tilt of the spins away from that direction has no exchange field.", "The finest k-mesh has 3,240 points. The directions' energies are summed on it by tetrahedra, which have no smearing but converge more slowly with the k-mesh. The density, the spin and orbital moments and the elements' shares have a Gaussian smearing of 0.1 eV. The PAW data and the cutoff, of 561 eV, are the defaults of the DFT code."]}, "run_times": {"this_property": ["r²SCAN single point (16 atoms, 120 k-points, spin-polarised): 2.9 min on 8 vCPUs (Intel Xeon).", "NumPy and SciPy, dipolar sum over the spin density: 21 s on 8 vCPUs (Intel Xeon).", "r²SCAN single point with force-theorem magnetic anisotropy, continued from the converged state, 3 runs (16 atoms, 120 k-points, spin-polarised): from 4.2 min to 23 min (3,240-point k-mesh for the non-self-consistent bands) on 8 vCPUs (Intel Xeon), summing to 40 min.", "Together these used 5.7 vCPU-hours."]}}